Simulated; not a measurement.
{"formula": "Y3Mg3PtGa2", "space_group": "P-62m", "property": "electric field gradients and quadrupole couplings", "method": {"name": "r²SCAN", "program": "dft", "known_error": "These runs use's own PAW data, which differ from the ground state's."}, "notes": ["The gradients are for atoms at rest. Vzz is the tensor's principal value of largest size. A coupling is the size of eQVzz/h, for the isotope's tabulated quadrupole moment Q (Stone, IAEA, INDC(NDS)-0833, 2021).", "Spin–orbit coupling is left out, which can move the gradients at and beside Pt. In our tests it moved some heavy elements' by next to nothing, and Bi's in Bi₂Se₃ by over half.", "We haven't compared a gradient at Pt with measurement, so the known error doesn't cover it."], "caution": "Some of these results are doubtful; see the notes after them.", "structure": {"cell": {"a": 7.302, "c": 4.31}, "sites": [["Y", "3f", 0.4115, 0, 0], ["Mg", "3g", 0.7613, 0, 0.5], ["Pt", "1a", 0, 0, 0], ["Ga", "2d", "1/3", "2/3", 0.5]], "relaxed_in": "r²SCAN", "starting_structure": "a calculated one from the Open Quantum Materials Database"}, "values": {"sites": {"Y": {"Vzz_1e21_V_per_m2": -3.9, "asymmetry": 0.5}, "Mg": {"Vzz_1e21_V_per_m2": 0.41, "asymmetry": 0.0, "isotope": "25Mg", "quadrupole_coupling_size_MHz": 1.99, "highest_NQR_line_MHz": 0.596}, "Pt": {"Vzz_1e21_V_per_m2": 3.5, "asymmetry": 0.0, "Vzz_axis": "along c"}, "Ga": {"Vzz_1e21_V_per_m2": -3.78, "asymmetry": 0.0, "isotope": "69Ga", "quadrupole_coupling_size_MHz": 15.6, "highest_NQR_line_MHz": 7.81}}}, "ground_state": {"method": "r²SCAN", "program": "dft", "energy_above_hull_meV_per_atom": 0, "magnetic_order": "none"}, "notes_on_the_results": {"notes": ["By Löwdin's projections in the DFT code, Pt's d orbitals hold 9.28 electrons, and dxy + dx²−y² − (dxz + dyz)/2 − dz² is −0.07, with z along the axis of Vzz. These counts move charge from anions to cations, so they compare only between sites with like neighbours, and to about 0.03 electron. A positive imbalance makes Vzz more positive, but uneven p orbitals, which aren't counted, often outweigh it.", "The gradient at Pt is what is left of large parts that cancel.", "At Y, Mg and Ga, a coarser mesh of k-points may change the gradient by up to a quarter, or by 0.04 × 10²¹ V/m² where it is small."]}, "run_times": {"this_property": ["r²SCAN single point with electric field gradients (9 atoms, 2,299 k-points): 2.5 min on 4 vCPUs (Intel Xeon).", "r²SCAN single point with electric field gradients on a coarser k-mesh as a check (9 atoms, 1,215 k-points): 42 s on 4 vCPUs (Intel Xeon).", "r²SCAN single point (9 atoms, 588 k-points): 29 s on 4 vCPUs (AMD EPYC).", "Together these used 15 vCPU-minutes."]}}